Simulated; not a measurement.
{"formula": "Ti5Pt4Au", "space_group": "P4/mmm", "property": "plasma frequency and Fermi velocity", "method": {"name": "r²SCAN", "program": "The DFT code and BoltzTraP2 26.3.1", "known_error": "In our tests on 28 metals, its plasma frequencies missed the measured ones by 13% in the median and were mostly too high, most of all in the magnets Fe and FeSn, at 1.7 and 2.6 times the measured."}, "notes": ["BoltzTraP2 interpolated the bands from 1300 irreducible k-points. The sums over the Fermi surface are at 300 K, without spin–orbit coupling. The plasma frequency is Drude's, unscreened. All electrons are taken to have one mean free path λ, which isn't calculated. Correlations that make electrons heavier are left out.", "These are the figures of the magnetic order that is given, and can change much with that order.", "The remaining notes are on the crystal's structure and ground state.", "r²SCAN can give a metal moments that are too large, or that the real one lacks, and can choose the wrong order."], "caution": "The crystal's structure or ground state is in some doubt; see the notes after the results.", "values": {"plasma_frequency_eV": 4.66, "rms_fermi_velocity_1e5_m_per_s": 4.52, "resistivity_times_mean_free_path_1e-16_ohm_m2": 10.8, "lowest_plasma_frequency_eV": 4.02, "highest_plasma_frequency_eV": 4.94, "resistivity_times_mean_free_path_along_best_axis_1e-16_ohm_m2": 9.52, "resistivity_times_mean_free_path_along_worst_axis_1e-16_ohm_m2": 14.6}, "structure": {"cell": {"a": 2.829, "c": 19.555}, "sites": [["Ti", "1a", 0, 0, 0], ["Ti", "2g", 0, 0, 0.1975], ["Ti", "2g", 0, 0, 0.3941], ["Pt", "2h", 0.5, 0.5, 0.0985], ["Pt", "2h", 0.5, 0.5, 0.2964], ["Au", "1d", 0.5, 0.5, 0.5]], "relaxed_in": "r²SCAN", "starting_structure": "a calculated one from the Alexandria database"}, "ground_state": {"method": "r²SCAN", "program": "dft", "energy_above_hull_meV_per_atom": 27, "magnetic_order": "antiferromagnetic", "kind_of_order_is_decided_in_this_method": false}, "notes_on_the_results": {"notes": ["The plasma frequency is 4.94 eV in the ab plane and 4.02 along c, with a root mean square of 4.66. On their own k-mesh, these sums have 0.64 states per eV and atom at the Fermi level.", "The resistivity times λ is 9.52 × 10⁻¹⁶ Ω m² in the ab plane and 14.6 along c, with a harmonic mean of 10.8.", "The remaining notes are on the crystal's structure and ground state.", "The magnetic order is undecided, since the lowest states are too close to rank with confidence."]}, "run_times": {"this_property": ["r²SCAN single point with band energies, 18 runs (20 atoms, 338 k-points, spin-polarised): from 82 s (bands at 45 k-points) to 3.7 min (bands at 260 k-points) on 16 vCPUs (Intel Xeon), summing to 39 min.", "BoltzTraP2, band interpolation and Boltzmann transport, 5 runs (20 atoms): from 6 s (46 bands, 45 irreducible k-points) to 24 s (50 bands, 1,300 irreducible k-points) on 4 vCPUs (AMD EPYC), summing to 62 s.", "Together these used 10 vCPU-hours."]}}